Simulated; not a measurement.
{"formula": "CaIrF6", "space_group": "R-3", "property": "magnetocrystalline anisotropy and orbital moments", "method": {"name": "r²SCAN with spin–orbit coupling", "program": "dft", "known_error": "Our tests hardly cover such a crystal, and so don't give its error."}, "notes": ["These values belong to the calculated collinear order, which may well not be the real one, and another order would have others.", "With 4d and 5d ions we have set three insulators against measurements, whose sizes are uncertain by a factor of two or three. For SrRu₂O₆ and NaOsO₃ r²SCAN gave the measured easy axis, but a smaller size, by up to about five times, or fifteen with canting left out. For (NH₄)₂ReF₆, with rubidium standing in for its ammonium, it gave about twice the size that a powder's susceptibility suggests, and the other sign.", "The finest k-mesh has 432 points, with a smearing of 0.05 eV.", "The anisotropy is for 0 K, and includes the dipolar energy.", "The remaining notes are on the crystal's structure and ground state.", "With spin–orbit coupling a gap in r²SCAN is usually too narrow, so it needn't be nearer the real one than the gap without.", "The magnetic orders were compared without spin–orbit coupling, which is strong on Ir, and can change which is lowest.", "r²SCAN can choose the wrong magnetic order, or give one to a crystal that really has none."], "caution": "Some of these results are doubtful; see the notes after them.", "structure": {"cell": {"a": 5.291, "c": 14.807}, "sites": [["Ca", "3a", 0, 0, 0], ["Ir", "3b", 0, 0, 0.5], ["F", "18f", -0.042, 0.3238, 0.9107]], "relaxed_in": "r²SCAN", "starting_structure": "a calculated one from the Open Quantum Materials Database"}, "values": {"anisotropy_constant_MJ_per_m3": -9.34, "anisotropy_energy_meV_per_magnetic_atom": -7.0, "easy_plane_at_right_angles_to": "c", "direction_is_clear_of_the_known_error": null, "spin_magnetisation_T": 0.1}, "ground_state": {"method": "r²SCAN", "program": "dft", "energy_above_hull_meV_per_atom": 0, "magnetic_order": "ferromagnetic", "kind_of_order_is_decided_in_this_method": false}, "notes_on_the_results": {"notes": ["These values may be far off, even in sign, since it is an insulator whose Ir has 3 of one spin's d orbitals, and 2 of the other's, over 80% full.", "The anisotropy is from self-consistent runs with spin–orbit coupling, since second variation fails for it. In r²SCAN, without the coupling, the spin moments within atomic spheres are Ir 0.52, F 0.04 μB. Without spin–orbit coupling, and on a rough k-mesh, the gap is about 0.5 eV. With the coupling, the narrowest in the self-consistent runs is 0.35 eV.", "The spins come out lying in the plane at right angles to c. Along c they cost 6.98 meV per magnetic atom more, so K = −9.34 MJ/m³.", "No orbital moments are given, since they come from second variation, which fails for this crystal.", "The anisotropy field 2|K|/M would be 241.0 T, but no field, magnetic hardness or energy product is given as a value where μ₀M is under 0.2 T.", "The remaining notes are on the crystal's structure and ground state.", "The magnetic order is undecided, since the lowest states are too close to rank with confidence.", "The gap depends on the order: in r²SCAN and on the same k-points, another state, with opposed spins and no net moment, has a gap that is 0.09 eV wider.", "Without a U, the gap in r²SCAN of a compound with moments on an open d shell can be several times too narrow.", "Spin–orbit coupling takes the ground state's largest spin moment from 0.52 to 0.33 μB."]}, "run_times": {"this_property": ["r²SCAN single point with force-theorem magnetic anisotropy, stopped by an error (8 atoms, 5×5×5 k-mesh, spin-polarised): 17 s on 16 vCPUs (Intel Xeon).", "r²SCAN single point (8 atoms, 5×5×5 k-mesh, spin-polarised): 17 s on 4 vCPUs (Intel Xeon).", "pymatgen, Ewald sums of magnetic dipoles: 1 s on 4 vCPUs (AMD EPYC).", "r²SCAN+SOC single point, 2 runs (8 atoms, 5×5×5 k-mesh): 60 s to 2.2 min each on 4 vCPUs (Intel Xeon).", "r²SCAN+SOC single point, 2 runs (8 atoms, 432 k-points): 25 to 63 s each on 16 vCPUs (AMD EPYC).", "Together these used 42 vCPU-minutes."]}}